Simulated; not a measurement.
{"formula": "MnV4O12", "space_group": "P1", "property": "effective masses", "method": {"name": "r²SCAN+U without spin–orbit coupling or phonons, as the bare bands' conductivity masses, averaged over each edge's carriers at 300 K", "program": "The DFT code and BoltzTraP2 26.3.1"}, "notes": ["A carrier's mass is the harmonic mean over directions.", "The distance to the next band is the least at one k-point, among the states within 0.1 eV of the edge.", "The moments are held in their order, which a real crystal may have lost at 300 K. Another order, even of nearly the same energy, can halve or double a heavy mass.", "Values are capped at 50 mₑ. A heavier mass is only rough, and the interpolation's noise can make it far too light.", "The calculated cell is nearly 4 copies of a smaller one. That folds the bands, so the next band can be the same one, brought from another wavevector.", "These masses can depend strongly on the U, and with the same U two codes differed by a quarter in one of our tests. Real carriers in such a crystal may hop as small polarons, which are left out.", "The remaining notes are on the crystal's structure and ground state.", "In our tests on oxides, the gap in r²SCAN with a U missed measured ones by 0.5 eV on average, and was about as often too wide as too narrow.", "r²SCAN+U can choose the wrong magnetic order, or give one to a crystal that really has none."], "caution": "Some of these results are doubtful; see the notes after them.", "values": {"electron_mass_mₑ": 5.7, "electron_masses_by_direction_mₑ": {"at 4° from [1−10]": 2.7, "at 8° from [110]": 9.1, "at 3° from the normal to the ab plane": 18}, "electron_density_of_states_mass_mₑ": 7.0, "effective_density_of_conduction_states_at_300_K_per_cm3": 4.7e+20, "distance_to_the_next_conduction_band_of_its_spin_eV": 0.06, "hole_mass_mₑ": 12, "hole_masses_by_direction_mₑ": {"at 5° from [1−10]": 7.4, "at 3° from [110]": 9.7, "at 3° from the normal to the ab plane": "over 50"}, "hole_density_of_states_mass_mₑ": 13, "effective_density_of_valence_states_at_300_K_per_cm3": 1.2e+21, "distance_to_the_next_valence_band_of_its_spin_eV": 0.04}, "structure": {"cell": {"a": 4.842, "b": 5.239, "c": 7.332, "alpha": 83.16, "beta": 88.87, "gamma": 88.87}, "sites": [["Mn", "1a", -0.001, -0.0025, -0.0002], ["V", "1a", 0.0126, 0.5984, 0.7774], ["V", "1a", 0.4712, 0.1007, 0.2851], ["V", "1a", 0.5162, 0.1284, 0.7699], ["V", "1a", 0.9764, 0.5876, 0.3072], ["O", "1a", 0.1133, 0.668, 0.0685], ["O", "1a", 0.1977, 0.9552, 0.7758], ["O", "1a", 0.1917, 0.3388, 0.3641], ["O", "1a", 0.3208, 0.8429, 0.3743], ["O", "1a", 0.3211, 0.4533, 0.7516], ["O", "1a", 0.3329, 0.1415, 0.0663], ["O", "1a", 0.6151, 0.1279, 0.5606], ["O", "1a", 0.6902, 0.4506, 0.2637], ["O", "1a", 0.7176, 0.8518, 0.8786], ["O", "1a", 0.8133, 0.9684, 0.2267], ["O", "1a", 0.8273, 0.3141, 0.8771], ["O", "1a", 0.8903, 0.6463, 0.5668]], "relaxed_in": "r²SCAN+U (U = 1.7 eV on Mn and 1 eV on V)", "starting_structure": "a calculated one from the Materials Project"}, "ground_state": {"method": "r²SCAN+U", "program": "dft", "energy_above_hull_meV_per_atom": 70, "magnetic_order": "antiferromagnetic"}, "notes_on_the_results": {"notes": ["Holes: 7.41 mₑ at 5° from [1−10], 9.66 at 3° from [110] and 130 at 3° from the normal to the ab plane, with a harmonic mean of 12.2. Their density-of-states mass, with all bands and valleys, is 13.3 mₑ. At the edge's own wavevector, the next band of its spin lies 0.21 eV lower. Among the states within 0.1 eV of the edge, that vertical distance falls to about 0.04 eV."], "on_the_method": {"known_error": "We have no test on magnets or on bands as narrow as its electrons' and holes', whose masses depend strongly on the functional and the U, and whose real carriers often hop as small polarons."}}, "run_times": {"this_property": ["r²SCAN+U single point with band energies, 6 runs (34 atoms, 108 k-points, spin-polarised): from 49 s (bands at 2 k-points) to 4.7 min (bands at 320 k-points) on 16 vCPUs (AMD EPYC), summing to 17 min.", "BoltzTraP2, band interpolation and Boltzmann transport (34 atoms, 20 bands, 345 irreducible k-points): 10 s on 4 vCPUs (AMD EPYC).", "Together these used 4.5 vCPU-hours."]}}